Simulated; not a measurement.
{"film": "amorphous In–Ga–Zn oxide (In:Ga:Zn = 1:1:2)", "defect": "one added H", "series": "Added H atoms in amorphous In–Ga–Zn oxide (In:Ga:Zn = 1:1:2), from site to site", "method": "Plane-wave PAW DFT in our DFT code, at the one k-point (¼, ¼, ¼) and at the film's own fixed lattice. r²SCAN found the structures, with the middle of a smooth cutoff at 330 eV in the searches and then at 540 eV. HSE06, DD-PBE0 and HISS are single points at those structures, at 510 eV. DD-PBE0 has 1/ε∞ = 0.28 of exact exchange, by the film's calculated ε∞, and HISS is a double range-separated hybrid. An even number of electrons was relaxed without spin, and then tested for a lower magnetic state in r²SCAN, but in the hybrids only at saddles with a narrow gap. \"HSE06, relaxed\" is no single point, but has each structure converged again in HSE06. At each charge DFT relaxed starting structures about the site, and for a full shell that stayed there a learned potential proposed more. The lowest form at the site was taken, which needn't be the lowest in the cell. Where hops were searched, it then settled, step by step, into any lower minimum that it reaches with its electrons kept, either over less than 0.2 eV or, if that minimum is no hop away, by a way no higher than its lowest hop. Values are for the settled form unless they say otherwise. H was searched throughout one sphere, of radius 3.5 Å about an O, so its forms lie at different places. At +1 it's a hydroxyl. At −1 it was searched as H⁻ on metal, and separately as a hydroxyl beside two electrons that metals trap within 4.2 Å of the H, and a level takes the lower of those in each method unless it says otherwise. That second search mostly began by drawing two metals together as the O between them made way. It had no learned potential, hops or settling, so how fast its form arises is unknown, and charge 0 wasn't started from it. A hop moves an O or H by over 1.5 Å to another site, or changes what an H is bonded to. It keeps any trapped electrons at every minimum and saddle on its way, and in r²SCAN has a barrier back of at least 0.15 eV. Its barrier is r²SCAN's highest saddle over the start, with no zero-point energy or correction for images. Where it has several, those within 0.1 eV of that one were tested too, and some lower ones, as where its prefactor is large. Its rate adds the waiting time over any of them that lengthens the wait by a quarter or more in some method. An untested one may still be the slowest. A rate is along that one way, and counts no time in any minimum but the start. A hop's end may fall further. A single hop may be undone, so these aren't the activation energies of diffusion. Climbing-image nudged elastic bands (NEBs) ran towards the likeliest neighbouring minima. A saddle was sought at each hump, and any that converged was relaxed down both sides, until saddles, or NEBs with no hump, joined the two ends, or a few rounds had run. The lowest hops found are given, with each sort of end in turn. Rates are from harmonic transition-state theory with quantum modes and no thermal expansion, times Skodje and Truhlar's tunnelling factor for a parabolic barrier. A prefactor is one saddle's rate divided by exp(−barrier/kT), so it includes the zero-point energy, which the barrier leaves out. Every method's rate has r²SCAN's prefactor, in which any other mode within 15 cm⁻¹ of zero counts as 15. The modes are the whole cell's, at the lower cutoff. Structures and charges are r²SCAN's. In, Ga and Zn count as bonded to O within 2.65, 2.35 and 2.5 Å, and to H within 2.45, 2.2 and 2.25. A bond to O is broken or made if it passes that by 0.15 Å on both sides. Coordinates are in Å from the O, the vacant site, the H or the middle of two H.", "film's_making": "The film is modelled by 8 cubic, periodic and stoichiometric cells of 162 atoms, with no surface and no hydrogen of their own. A learned potential cooled each from a melt, at 30 K/ps from 1,900 to 700 K, at no pressure. Most compositions were cooled more slowly, but those like this one then tend to crystallise. r²SCAN relaxed the cells to zero pressure, though a cube keeps a shear stress of about 1 GPa, and aged them: it put a vacancy (neutral, and +2) or a proton at each O, or a hydride beside each metal atom, relaxed, undid that and relaxed again, and kept any form that was over 0.04 eV lower with no O–O or metal–metal bond. A wider search can still find lower ones. A sputtered or ALD film isn't made so, and its structure may differ.", "known_errors": "At 34 sites r²SCAN's search was repeated with twice the effort and another seed. Of their 50 lowest barriers, 37 stayed within 0.05 eV. The rest moved by a median of 24%, and three several-fold, mostly as the defect began in another form. At the full cutoff and with opposite finite differences, 12 hops' r²SCAN prefactors moved by 0.08 of a decade (root mean square; 20%), but the harmonic approximation itself wasn't tested. Converged again in cells eight times as large, in r²SCAN at the lower cutoff, 61 barriers moved by 0.10 eV (root mean square; 12% of their mean), and most where the defect rearranges the film widely. Nine more had saddles whose filled level lay over r²SCAN's conduction edge or within 0.3 eV of it, and at least four of those ionised. Even with their electrons kept at the defect, the nine fell by 25% on average (17% in HSE06 at those structures), and two by over 75%. At the same structures, 31 r²SCAN barriers differed in VASP by 0.05 eV (root mean square; 6%). Against the RPA at the same structures, 36 barriers of defects with H were on average 12% lower in r²SCAN, and 7 to 8% in HSE06 and DD-PBE0, while HISS's scattered by 12%. For 24 of bare vacancies, the root mean square difference was 5% in HSE06 and DD-PBE0, 10% in r²SCAN and 14% in HISS. ", "lab_check": "We found no measurement of single hops in a film, or of H⁻'s, so only H⁺'s long-range diffusion was tested. For H⁺ in crystalline In₂O₃, HSE06's diffusivity at 450 °C was 6 times the measured one, within our bar of 30 times, but its activation energy was 44% (0.21 eV) too high, which misses our bar of 25%. In amorphous InGaZnO₄, HSE06's diffusivity (a geometric mean of eight cells) was off from four measured ones by a factor of 12 (from the logarithms' root mean square), within the bar of 30, being about 12 times too low at 100 °C and 19 times too high at 400. Its activation energy was 54% (0.44 eV) over the slope through those four, which misses the bar of 25%, and the other methods' were 46 to 68% over. The search was widened after the first comparison, in which HSE06 had a factor of 14 and 61%. The four are from one study, by way of a later paper's figure, of films rich in H whose ratio we took to be 1:1:1, and don't lie on one line: deuterium's slope up to 200 °C is 0.89 eV, and H's from 300 °C is 1.29. In crystalline ZnO, where we set no bar as measured slopes disagree, HSE06's diffusivity at 300 °C was about 85 times two measured ones, which traps may lower. Models of films' anneals and transistors' drift that were built on like calculations have missed their tests against measurements.", "cell": {"atoms": "In18 Ga18 Zn36 O90", "side_Å": 12.83, "film's_density_g/cm³": 5.67}, "site": "cell 5, site 159, an O that was chosen at random, apart from its cell's others", "charges": [{"charge": "+1", "start": {"hydrogen_is": "a hydroxyl", "hydrogen": [{"nearest_O_Å": 0.988, "next_O_Å": 1.76, "between_those_O_Å": 2.73, "nearest_O's_metals": "Zn at 2.08 Å (4 O), Zn at 2.11 Å (4 O), In at 2.13 Å (5 O)", "Bader_charge_e": 0.62}]}, "search": "14 relaxations at neighbouring places, 34 NEBs and 32 saddles", "hops": [{"hop": "the proton moves to another O", "saddles_on_the_way": 2, "H_moves_Å": [3.75], "film's_change": {"furthest_move": "O by 0.51 Å", "move_over_0.5_Å": "1 O"}, "saddle": {"its_unstable_mode_moves_most": "H", "hydrogen": [{"nearest_O_Å": 1.199, "next_O_Å": 1.26, "between_those_O_Å": 2.41, "nearest_O's_metals": "Ga at 1.92 Å (4 O), Zn at 2.05 Å (4 O), Zn at 2.15 Å (4 O)", "Bader_charge_e": 0.61}], "atoms_within_3.5_Å_of_the_moving_H_xyz": "H 0.00 0.00 0.00; O -1.07 0.51 -0.20; O 0.80 -0.82 0.54; Zn -0.94 -0.70 1.58; Zn -1.15 0.93 -2.20; Zn 1.84 -1.80 -0.85; In 2.45 0.27 1.22; Ga -2.09 2.10 0.13; O 2.82 0.02 -0.95; O -0.55 0.66 2.89; O 0.65 2.05 -2.28; O 1.81 2.29 1.29; In 1.04 3.15 -0.45; O -1.55 -2.48 1.67; O 0.58 -2.72 -2.08", "imaginary_wavenumber_cm⁻¹": 982}, "end": {"hydrogen_is": "a hydroxyl", "hydrogen": [{"nearest_O_Å": 0.984, "next_O_Å": 2.0, "between_those_O_Å": 2.96, "nearest_O's_metals": "Ga at 1.97 Å (4 O), Zn at 2.13 Å (4 O), Zn at 2.16 Å (4 O)", "Bader_charge_e": 0.58}]}, "end_over_the_start_eV": {"r²SCAN": 0.68, "HSE06": 0.68, "DD-PBE0": 0.68, "HISS": 0.7, "HSE06, relaxed": 0.68}, "barrier_eV": {"r²SCAN": 0.97, "HSE06": 0.99, "DD-PBE0": 1.0, "HISS": 1.06, "HSE06, relaxed": 1.0}, "barrier's_range_across_methods": {"eV": 0.09, "percent_of_their_mean": 9}, "zero-point_change_eV": -0.12, "other_saddles_that_slow_it": [{"over_r²SCAN's_highest_eV": {"r²SCAN": -0.12, "HSE06": -0.09, "DD-PBE0": -0.09, "HISS": -0.07}, "imaginary_wavenumber_cm⁻¹": 119, "zero-point_change_eV": -0.03, "prefactor_THz": {"100 °C": 30.0, "250 °C": 29.0, "400 °C": 30.0}}], "rates": {"100 °C": {"prefactor_THz": 470.0, "log10_of_the_rate_per_second": {"r²SCAN": 1.4, "HSE06": 0.9, "DD-PBE0": 0.8, "HISS": -0.1, "HSE06, relaxed": 0.9}, "range_in_decades": 1.5, "H's_rate_over_D's": 3.7}, "250 °C": {"prefactor_THz": 130.0, "log10_of_the_rate_per_second": {"r²SCAN": 4.6, "HSE06": 4.3, "DD-PBE0": 4.2, "HISS": 3.6, "HSE06, relaxed": 4.3}, "range_in_decades": 1.0, "H's_rate_over_D's": 2.5}, "400 °C": {"prefactor_THz": 69.0, "log10_of_the_rate_per_second": {"r²SCAN": 6.5, "HSE06": 6.2, "DD-PBE0": 6.1, "HISS": 5.7, "HSE06, relaxed": 6.2}, "range_in_decades": 0.8, "H's_rate_over_D's": 2.0}}, "notes": ["Its rates, and H's over D's (in r²SCAN), count the other saddle given too, while the barrier and the prefactor beside them are those of r²SCAN's highest alone. A height over it is from single points at both saddles, as the search left them, with spin tested only at a narrow gap. Relaxed HSE06 takes HSE06's."]}, {"hop": "the proton moves to another O", "saddles_on_the_way": 1, "H_moves_Å": [1.24], "film's_change": {"furthest_move": "O by 1.26 Å", "move_over_0.5_Å": "3 O and 1 Ga", "bonds_broken": "3 Zn–O", "bonds_made": "2 Zn–O"}, "saddle": {"its_unstable_mode_moves_most": "H", "hydrogen": [{"nearest_O_Å": 1.101, "next_O_Å": 1.37, "between_those_O_Å": 2.45, "nearest_O's_metals": "Zn at 2.00 Å (4 O), Zn at 2.06 Å (4 O), In at 2.07 Å (5 O)", "Bader_charge_e": 0.62}], "atoms_within_3.5_Å_of_the_moving_H_xyz": "H 0.00 0.00 0.00; O 0.14 0.52 -0.96; O -0.49 -0.48 1.18; Zn -1.82 1.18 -0.85; Ga -1.51 -1.74 0.36; Zn -0.72 1.22 2.04; O 0.00 -2.50 -0.44; In 1.43 2.10 -0.65; O -2.44 -0.75 -0.93; O 0.92 2.12 1.51; Ga 1.29 -2.40 0.83; Zn 0.85 -0.06 -2.73; O 2.65 -1.14 0.71; O -1.63 2.41 0.73", "imaginary_wavenumber_cm⁻¹": 163}, "end": {"hydrogen_is": "a hydroxyl", "hydrogen": [{"nearest_O_Å": 1.011, "next_O_Å": 1.59, "between_those_O_Å": 2.56, "nearest_O's_metals": "Ga at 1.86 Å (4 O), Zn at 1.98 Å (4 O)", "Bader_charge_e": 0.62}]}, "end_over_the_start_eV": {"r²SCAN": 0.99, "HSE06": 0.93, "DD-PBE0": 0.92, "HISS": 0.88, "HSE06, relaxed": 0.93}, "barrier_eV": {"r²SCAN": 1.15, "HSE06": 1.11, "DD-PBE0": 1.12, "HISS": 1.1, "HSE06, relaxed": 1.11}, "barrier's_range_across_methods": {"eV": 0.06, "percent_of_their_mean": 5}, "zero-point_change_eV": -0.07, "rates": {"100 °C": {"prefactor_THz": 1000.0, "log10_of_the_rate_per_second": {"r²SCAN": -0.6, "HSE06": -0.1, "DD-PBE0": -0.1, "HISS": 0.2, "HSE06, relaxed": -0.1}, "range_in_decades": 0.8, "H's_rate_over_D's": 2.0}, "250 °C": {"prefactor_THz": 620.0, "log10_of_the_rate_per_second": {"r²SCAN": 3.7, "HSE06": 4.1, "DD-PBE0": 4.1, "HISS": 4.2, "HSE06, relaxed": 4.1}, "range_in_decades": 0.5, "H's_rate_over_D's": 1.7}, "400 °C": {"prefactor_THz": 470.0, "log10_of_the_rate_per_second": {"r²SCAN": 6.0, "HSE06": 6.3, "DD-PBE0": 6.3, "HISS": 6.5, "HSE06, relaxed": 6.3}, "range_in_decades": 0.4, "H's_rate_over_D's": 1.5}}}, {"hop": "the proton moves to another O", "saddles_on_the_way": 2, "H_moves_Å": [2.41], "film's_change": {"furthest_move": "O by 1.08 Å", "move_over_0.5_Å": "2 O and 1 Zn", "bonds_broken": "2 In–O and 1 Zn–O", "bonds_made": "1 Zn–O"}, "saddle": {"its_unstable_mode_moves_most": "H", "hydrogen": [{"nearest_O_Å": 1.234, "next_O_Å": 1.26, "between_those_O_Å": 2.43, "nearest_O's_metals": "Zn at 2.03 Å (4 O), Zn at 2.05 Å (4 O), In at 2.08 Å (5 O)", "Bader_charge_e": 0.6}], "atoms_within_3.5_Å_of_the_moving_H_xyz": "H 0.00 0.00 0.00; O -0.44 -0.12 -1.14; O 0.42 0.65 0.99; In 0.71 1.61 -1.23; Zn -1.33 0.73 1.86; Zn -2.40 0.49 -1.13; O 2.09 -1.90 0.26; O -2.28 1.70 0.48; O -1.96 -1.23 1.87; Zn 0.11 -0.76 -2.98; O -0.75 -2.96 -0.68; Ga -2.20 -2.33 0.35; Ga 0.74 -3.16 0.32; In 1.97 1.83 1.87; O 2.36 2.27 -0.22", "imaginary_wavenumber_cm⁻¹": 1266}, "end": {"hydrogen_is": "a hydroxyl", "hydrogen": [{"nearest_O_Å": 0.972, "next_O_Å": 2.15, "between_those_O_Å": 2.87, "nearest_O's_metals": "Zn at 1.99 Å (4 O), In at 2.17 Å (5 O), In at 2.65 Å (6 O)", "Bader_charge_e": 0.59}]}, "end_over_the_start_eV": {"r²SCAN": 0.59, "HSE06": 0.59, "DD-PBE0": 0.6, "HISS": 0.63}, "barrier_eV": {"r²SCAN": 1.15, "HSE06": 1.18, "DD-PBE0": 1.21, "HISS": 1.31, "HSE06, relaxed": 1.17}, "barrier's_range_across_methods": {"eV": 0.15, "percent_of_their_mean": 13}, "zero-point_change_eV": -0.15, "rates": {"100 °C": {"prefactor_THz": 9900.0, "log10_of_the_rate_per_second": {"r²SCAN": 0.4, "HSE06": 0.1, "DD-PBE0": -0.3, "HISS": -1.7, "HSE06, relaxed": 0.2}, "range_in_decades": 2.1, "H's_rate_over_D's": 7.3}, "250 °C": {"prefactor_THz": 1700.0, "log10_of_the_rate_per_second": {"r²SCAN": 4.1, "HSE06": 3.9, "DD-PBE0": 3.6, "HISS": 2.6, "HSE06, relaxed": 3.9}, "range_in_decades": 1.5, "H's_rate_over_D's": 3.5}, "400 °C": {"prefactor_THz": 760.0, "log10_of_the_rate_per_second": {"r²SCAN": 6.2, "HSE06": 6.1, "DD-PBE0": 5.8, "HISS": 5.1, "HSE06, relaxed": 6.1}, "range_in_decades": 1.1, "H's_rate_over_D's": 2.6}}, "notes": ["At the end, relaxing in HSE06 led to another structure, with a move of 0.5 Å, so that has no value."]}]}, {"charge": "−1", "start": {"hydrogen_is": "H on metal", "hydrogen": [{"nearest_O_Å": 2.344, "its_metals": "Ga at 1.66 Å (4 O), In at 1.87 Å (5 O)", "Bader_charge_e": -0.46}]}, "search": "41 relaxations at neighbouring places, 17 NEBs and 25 saddles", "ionising": "It can give electrons to the conduction band, as it becomes a hydroxyl. In r²SCAN the lowest such way found has its top 1.26 eV over the start. That is only an upper bound, and has no rate, since the band lies well over its true edge at this k-point.", "hops": [{"hop": "H moves among the metals", "saddles_on_the_way": 3, "H_moves_Å": [3.35], "film's_change": {"furthest_move": "O by 1.16 Å", "move_over_0.5_Å": "3 O and 1 Ga", "bonds_broken": "1 Ga–O and 1 Zn–O", "bonds_made": "1 In–O, 1 Ga–O and 1 Zn–O"}, "saddle": {"its_unstable_mode_moves_most": "H", "hydrogen": [{"nearest_O_Å": 2.35, "its_metals": "Zn at 1.71 Å (3 O), Zn at 1.99 Å (3 O), In at 2.21 Å (5 O)", "Bader_charge_e": -0.45}], "atoms_within_3.5_Å_of_the_moving_H_xyz": "H 0.00 0.00 0.00; Zn 0.97 1.24 -0.66; Zn -1.57 -1.22 -0.13; In -0.92 1.24 1.59; O -0.90 2.11 -0.51; O -0.05 -2.42 0.18; O 2.13 -0.48 1.28; O -2.29 -0.22 1.28; Ga 1.19 -1.98 1.49; O 2.40 0.41 -1.68; O 0.81 1.94 2.53; Zn -1.32 1.86 -2.39", "imaginary_wavenumber_cm⁻¹": 166}, "end": {"hydrogen_is": "H on metal", "hydrogen": [{"nearest_O_Å": 2.513, "its_metals": "Zn at 1.65 Å (3 O), Zn at 1.88 Å (4 O)", "Bader_charge_e": -0.43}]}, "end_over_the_start_eV": {"r²SCAN": 0.3, "HSE06": 0.33, "DD-PBE0": 0.3, "HISS": 0.26, "HSE06, relaxed": 0.33}, "barrier_eV": {"r²SCAN": 0.73, "HSE06": 0.74, "DD-PBE0": 0.7, "HISS": 0.63, "HSE06, relaxed": 0.74}, "barrier's_range_across_methods": {"eV": 0.11, "percent_of_their_mean": 16}, "zero-point_change_eV": -0.01, "rates": {"100 °C": {"prefactor_THz": 12.0, "log10_of_the_rate_per_second": {"r²SCAN": 3.1, "HSE06": 3.1, "DD-PBE0": 3.6, "HISS": 4.6, "HSE06, relaxed": 3.1}, "range_in_decades": 1.5, "H's_rate_over_D's": 1.5}, "250 °C": {"prefactor_THz": 11.0, "log10_of_the_rate_per_second": {"r²SCAN": 6.0, "HSE06": 5.9, "DD-PBE0": 6.3, "HISS": 7.0, "HSE06, relaxed": 5.9}, "range_in_decades": 1.1, "H's_rate_over_D's": 1.3}, "400 °C": {"prefactor_THz": 11.0, "log10_of_the_rate_per_second": {"r²SCAN": 7.5, "HSE06": 7.5, "DD-PBE0": 7.8, "HISS": 8.3, "HSE06, relaxed": 7.5}, "range_in_decades": 0.9, "H's_rate_over_D's": 1.3}}}, {"hop": "H moves among the metals", "saddles_on_the_way": 1, "H_moves_Å": [2.96], "film's_change": {"furthest_move": "O by 1.25 Å", "move_over_0.5_Å": "5 O and 1 Ga", "bonds_broken": "1 Ga–O and 1 Zn–O", "bonds_made": "1 Ga–O and 1 Zn–O"}, "saddle": {"its_unstable_mode_moves_most": "H", "hydrogen": [{"nearest_O_Å": 2.273, "its_metals": "Ga at 1.62 Å (4 O), Ga at 1.84 Å (4 O)", "Bader_charge_e": -0.43}], "atoms_within_3.5_Å_of_the_moving_H_xyz": "H 0.00 0.00 0.00; Ga 1.59 0.18 -0.27; Ga -0.18 -1.10 1.46; O -1.84 -1.18 0.62; O 0.80 0.14 -2.14; O 1.49 -0.22 1.72; O -1.67 1.76 -0.43; Zn -0.86 1.18 -2.10; O 0.44 -2.83 1.09; O 2.42 1.81 -0.60; O 2.94 -1.18 -0.33; In -0.37 3.26 0.01; Zn -1.95 -2.51 -0.78; Ga 0.67 -1.42 -3.03; O -0.67 -0.88 3.29", "imaginary_wavenumber_cm⁻¹": 129}, "end": {"hydrogen_is": "H on metal", "hydrogen": [{"nearest_O_Å": 2.349, "its_metals": "Ga at 1.71 Å (4 O), Ga at 1.84 Å (4 O)", "Bader_charge_e": -0.49}]}, "end_over_the_start_eV": {"r²SCAN": 0.69, "HSE06": 0.71, "DD-PBE0": 0.69, "HISS": 0.73, "HSE06, relaxed": 0.71}, "barrier_eV": {"r²SCAN": 0.99, "HSE06": 1.0, "DD-PBE0": 0.99, "HISS": 1.03, "HSE06, relaxed": 1.0}, "barrier's_range_across_methods": {"eV": 0.04, "percent_of_their_mean": 4}, "zero-point_change_eV": 0.01, "rates": {"100 °C": {"prefactor_THz": 2.8, "log10_of_the_rate_per_second": {"r²SCAN": -0.9, "HSE06": -1.0, "DD-PBE0": -0.9, "HISS": -1.4, "HSE06, relaxed": -1.0}, "range_in_decades": 0.6, "H's_rate_over_D's": 1.1}, "250 °C": {"prefactor_THz": 3.1, "log10_of_the_rate_per_second": {"r²SCAN": 3.0, "HSE06": 2.9, "DD-PBE0": 3.0, "HISS": 2.6, "HSE06, relaxed": 2.9}, "range_in_decades": 0.4, "H's_rate_over_D's": 1.1}, "400 °C": {"prefactor_THz": 3.2, "log10_of_the_rate_per_second": {"r²SCAN": 5.1, "HSE06": 5.0, "DD-PBE0": 5.1, "HISS": 4.8, "HSE06, relaxed": 5.0}, "range_in_decades": 0.3, "H's_rate_over_D's": 1.1}}}]}], "note_on_the_runs": "A run of rough relaxations has up to four, with the time of all and the steps of the longest.", "run_times": ["rough r²SCAN relaxations of a search, in our DFT code, 16 runs (163 atoms): 92 to 521 s each on 8 vCPUs (AMD EPYC, Intel Xeon).", "rough r²SCAN bands, with their saddles and descents, in our DFT code, 51 runs (163 atoms): 99 to 1,802 s each on 8 vCPUs (AMD EPYC, Intel Xeon).", "r²SCAN saddle search and single point, in our DFT code, 6 runs (163 atoms): 289 to 473 s each on 8 vCPUs (AMD EPYC, Intel Xeon).", "single points in HSE06, DD-PBE0, HISS, with the search for lower states, in our DFT code, 10 runs (163 atoms): 37 to 57 s each on one H200.", "HSE06 saddle search and single point, in our DFT code, 5 runs (163 atoms): 23 to 29 s each on one H200.", "r²SCAN relaxation and single point, in our DFT code, 5 runs (163 atoms): 232 to 285 s each on 8 vCPUs (AMD EPYC).", "HSE06 relaxation and single point, in our DFT code, 5 runs (163 atoms): 20 to 34 s each on one H200.", "the whole cell's rough r²SCAN force constants, by finite differences, in our DFT code, 7 runs (163 atoms): 154 to 191 s each on one H200.", "the whole cell's rough r²SCAN force constants, by finite differences, in our DFT code, 3 runs (163 atoms): 165 to 187 s each on one H100.", "single points in r²SCAN, HSE06, DD-PBE0, HISS, with the search for lower states, in our DFT code, 5 runs (163 atoms): 39 to 51 s each on one H100."]}